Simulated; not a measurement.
{"formula": "C6H4F2", "space_group": "P2_1/c", "property": "electric field gradients and quadrupole couplings", "method": {"name": "r²SCAN+rVV10", "program": "dft", "known_error": "In our tests on 74 crystals, 83 quadrupole couplings of various elements lay typically 10% from the measured ones, and within 25% four times in five, though small ones can be far off."}, "notes": ["The gradients are for atoms at rest. Vzz is the tensor's principal value of largest size. A coupling is the size of eQVzz/h, for the isotope's tabulated quadrupole moment Q (Stone, IAEA, INDC(NDS)-0833, 2021). A site's number counts its element's sites in the structure's order.", "Our tests had no ²H. Where water or a CH₃, NH₃ or NH₄ group turns, a measured coupling is an average, and can be far smaller.", "The remaining notes are on the crystal's structure and ground state.", "In a crystal of molecules, the gap in r²SCAN+rVV10 was typically 35 to 45% narrower than by G₀W₀ in our tests."], "caution": "Some of these results are doubtful; see the notes after them.", "values": {"sites": {"C1": {"Vzz_1e21_V_per_m2": 2.64, "asymmetry": 0.14}, "C2": {"Vzz_1e21_V_per_m2": 2.45, "asymmetry": 0.28}, "C3": {"Vzz_1e21_V_per_m2": 2.85, "asymmetry": 0.13}, "C4": {"Vzz_1e21_V_per_m2": 4.31, "asymmetry": 0.8}, "C5": {"Vzz_1e21_V_per_m2": 2.39, "asymmetry": 0.31}, "C6": {"Vzz_1e21_V_per_m2": 4.07, "asymmetry": 0.9}, "H1": {"Vzz_1e21_V_per_m2": 2.89, "asymmetry": 0.06, "Vzz_axis": "towards a neighbouring C", "isotope": "2H", "quadrupole_coupling_size_MHz": 0.2, "highest_NQR_line_MHz": 0.153}, "H2": {"Vzz_1e21_V_per_m2": 2.86, "asymmetry": 0.06, "Vzz_axis": "towards a neighbouring C", "isotope": "2H", "quadrupole_coupling_size_MHz": 0.198, "highest_NQR_line_MHz": 0.152}, "H3": {"Vzz_1e21_V_per_m2": 2.89, "asymmetry": 0.06, "Vzz_axis": "towards a neighbouring C", "isotope": "2H", "quadrupole_coupling_size_MHz": 0.2, "highest_NQR_line_MHz": 0.153}, "H4": {"Vzz_1e21_V_per_m2": 2.87, "asymmetry": 0.06, "Vzz_axis": "towards a neighbouring C", "isotope": "2H", "quadrupole_coupling_size_MHz": 0.198, "highest_NQR_line_MHz": 0.152}, "F1": {"Vzz_1e21_V_per_m2": 27.9, "asymmetry": 0.15}, "F2": {"Vzz_1e21_V_per_m2": 27.9, "asymmetry": 0.17}}}, "structure": {"cell": {"a": 7.273, "b": 5.77, "c": 12.164, "beta": 112.54}, "sites": [["C", "4e", 0.1582, 0.1676, 0.1683], ["C", "4e", 0.1708, 0.1932, 0.2849], ["C", "4e", 0.2304, 0.5314, 0.6341], ["C", "4e", 0.2552, 0.017, 0.3651], ["C", "4e", 0.316, 0.7081, 0.7157], ["C", "4e", 0.3267, 0.682, 0.831], ["H", "4e", 0.0926, 0.1954, 0.6044], ["H", "4e", 0.116, 0.1538, 0.8141], ["H", "4e", 0.2231, 0.549, 0.5439], ["H", "4e", 0.3742, 0.6358, 0.1915], ["F", "4e", 0.2661, 0.0323, 0.4779], ["F", "4e", 0.4036, 0.6508, 0.4123]], "relaxed_in": "r²SCAN+rVV10", "starting_structure": "a measured one from the Crystallography Open Database"}, "ground_state": {"method": "r²SCAN+rVV10", "program": "dft", "energy_above_hull_meV_per_atom": 263, "magnetic_order": "none"}, "notes_on_the_results": {"notes": ["Where the asymmetry is near 1, Vzz's sign and axis say little.", "The remaining notes are on the crystal's structure and ground state.", "Its volume ends 7% smaller than in the measured structure from which it began. The calculation leaves out thermal and zero-point expansion.", "Another structure of this formula, in space group C2/c, made of separate C₆H₄F₂ molecules whose atoms are bonded differently, lies 11 meV per atom below the crystal."]}, "run_times": {"this_property": ["r²SCAN+rVV10 single point with electric field gradients (48 atoms, 80 k-points): 11 s on 16 vCPUs (Intel Xeon)."]}}